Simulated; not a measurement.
{"formula": "Fe4Al3Si", "space_group": "P4/mmm", "property": "thermal expansion", "method": {"name": "the quasi-harmonic approximation to first order (Grüneisen's relation), by finite displacements in r²SCAN", "program": "The DFT code for the forces and stresses, with our own scripts for the phonons and their sums", "known_error": "In our test of r²SCAN on 24 metals, mostly elements, which left out unsettled results, the mean coefficient near 300 K was typically 10% from the measured one, and nine in ten were within 27%."}, "notes": ["Wavevectors q are in the reciprocal axes of the conventional cell.", "The remaining notes are on the crystal's structure and ground state.", "r²SCAN puts the magnetic metals Cr, Fe and Co too low in energy beside many of their compounds, so one that has been made can seem unstable, most of all where that element is among its competing phases.", "r²SCAN can give a metal moments that are too large, or that the real one lacks, and can choose the wrong order."], "structure": {"cell": {"a": 2.743, "c": 12.611}, "sites": [["Fe", "2g", 0, 0, 0.1407], ["Fe", "2g", 0, 0, 0.3947], ["Al", "1c", 0.5, 0.5, 0], ["Al", "2h", 0.5, 0.5, 0.2784], ["Si", "1d", 0.5, 0.5, 0.5]], "relaxed_in": "r²SCAN", "starting_structure": "a calculated one from the Alexandria database"}, "values": {"mean_linear_expansion_at_300_K_1e-6_per_K": null}, "ground_state": {"method": "r²SCAN", "program": "dft", "energy_above_hull_meV_per_atom": 30, "magnetic_order": "antiferromagnetic"}, "notes_on_the_results": {"notes": ["The expansion isn't settled, since its modes vary too much over the zone: a set of wavevectors and a finer one give mean linear coefficients of 9.4 and 9.4 × 10⁻⁶/K, and differ by up to 11.2 along an axis. The numbers that follow may be far off, and aren't counted as results. The phonons are frozen waves at 3 special wavevectors, in supercells of up to 48 atoms, with the crystal pulled and pushed by up to 0.8%. As a check, a set that samples the zone more coarsely (2 special wavevectors, in supercells of up to 32 atoms) gives a mean coefficient of 9.4 × 10⁻⁶/K and a mean Grüneisen parameter of 1.47, both at 300 K. Along an axis the two sets' coefficients differ by up to 11.2 × 10⁻⁶/K. Both sets were chosen by the learned potential PET-OMat, which gives 12.7 × 10⁻⁶/K for the mean coefficient at 300 K, on a structure that the potential relaxed and DFT didn't.", "At 300 K the mean linear coefficient is 9.4 × 10⁻⁶/K: 11.4 across c and 5.4 along c. The mean coefficient is 8.0 at 200 K, 9.9 at 400 K, 10.2 at 500 K, 10.4 at 700 K, 10.5 at 1000 K and 10.4 at 1300 K, and averages 10.3 from 300 to 1000 K. The modes and the stiffness are kept as at 0 K, so above 300 K a real crystal's coefficient usually rises further than these do. At 100 K these wavevectors give 4.3, which may be far off, since they stand poorly for the lowest modes.", "At 300 K the coefficient is the mean Grüneisen parameter, 1.47, times the heat capacity, 3.05 J/(K cm³), over three times the bulk modulus, 159.6 GPa by Reuss's bound, all at the volume that zero-point motion gives at 0 K. The first two multiply to the thermal pressure coefficient, by which the pressure rises at fixed volume: 4.49 MPa/K. The full quasi-harmonic approximation, which lets the crystal soften as it swells and here, as a simplification, takes each frequency as a straight line in the strain, gives 9.8 × 10⁻⁶/K, which is no surer.", "The lowest third of the modes, at 155 cm⁻¹ on average and with 84% of their kinetic energy on Fe, have a Grüneisen parameter of 1.68, and add 3.9 × 10⁻⁶/K to the mean coefficient. For the middle third (272 cm⁻¹, 47% on Al) those are 1.41 and 3.0, and for the highest (371 cm⁻¹, 53% on Al) 1.42 and 2.7. In the coarser set of wavevectors the parameters differ from these by up to 0.07, and the frequencies by up to 17%. The electrons add −0.1 × 10⁻⁶/K to the mean coefficient. No mode at these wavevectors has a negative Grüneisen parameter.", "If the cell were held, the thermal pressure would grow by 5.19 across c and 3.69 along c, in MPa/K. The compliances that turn that into strain, at the volume of 0 K, are S₁₁ + S₁₂ = 3.47, S₁₃ = −1.79 and S₃₃ = 6.48 per TPa.", "Zero-point motion changes the static crystal's volume by +0.61%, and warming to 300 K by a further +0.51%, which makes 11.99 Å³ per atom. That takes the bulk modulus from the static crystal's 163.0 GPa to 156.6. The heat capacity at 300 K is 21.9 J/(K·mol of atoms) at constant volume, and 22.2 at constant pressure. Of each, 0.3 is the electrons'.", "The calculated modes' frequencies follow, in cm⁻¹ at the volume of 0 K, with each one's Grüneisen parameter under an even pressure in brackets. At Z, which stands for 11.1% of the zone: 2 × 54 (1.99), 69 (0.99), 2 × 70 (1.46), 91 (1.54), 2 × 161 (1.94), 2 × 172 (1.74), 189 (1.83), 2 × 244 (2.10), 255 (1.22), 2 × 299 (1.37), 2 × 317 (1.45), 318 (1.73), 357 (1.53), 2 × 365 (1.33), 368 (1.51), 406 (0.80). At q = (1/3, 0, 1/2), which stands for 44.4% of the zone: 90 (1.75), 134 (1.42), 134 (1.54), 153 (1.56), 155 (1.47), 176 (1.58), 196 (1.63), 202 (1.36), 214 (1.18), 224 (1.73), 232 (1.64), 252 (1.03), 280 (1.27), 285 (1.37), 294 (1.36), 306 (2.05), 325 (1.35), 333 (1.33), 344 (1.64), 355 (1.51), 378 (1.32), 389 (1.32), 401 (1.44), 413 (1.26). At q = (1/3, 1/3, 1/2), which stands for 44.4% of the zone: 126 (2.02), 132 (2.06), 150 (1.79), 159 (2.31), 186 (1.87), 217 (1.73), 220 (1.01), 226 (1.31), 257 (1.18), 261 (1.33), 263 (0.90), 274 (1.00), 291 (1.99), 313 (1.53), 330 (1.65), 332 (1.58), 344 (1.43), 363 (1.36), 367 (1.39), 376 (1.41), 382 (1.42), 387 (1.42), 392 (1.41), 406 (1.44).", "In DFT the crystal has no imaginary mode at the wavevectors that were calculated for these numbers, near the volume that zero-point motion gives it. The electrons are smeared by 0.25 eV, which can hide an instability that comes from states near the Fermi level. The crystal is stable throughout the zone in the learned potential PET-OMat, on a structure that the potential relaxed and DFT didn't. In a metal the axes are much less sure than their mean. Left out are defects, melting and other changes of phase, and any anharmonicity beyond the modes' shift with strain. The spins are held in their order of 0 K at every temperature, so the change of volume as that order is lost, as in Invar, is left out too, as is their heat capacity. Heat's excitation of an ion's low-lying d or f levels isn't calculated, so where such levels are unequally filled the axes can be far off.", "A separate calculation of its harmonic spectrum, by frozen waves, found no imaginary mode at its own wavevectors."]}, "run_times": {"this_property": ["The learned potential PET-OMat, relaxation, and quasi-harmonic phonons in supercells (8-atom unit cell): 2.4 min on 4 vCPUs (AMD EPYC).", "r²SCAN single point, 84 runs (spin-polarised): from 18 s (16 atoms, 450 k-points) to 9.8 min (48 atoms, 60 k-points) on 16 vCPUs, summing to 3.4 h.", "Together these used 54 vCPU-hours."]}}